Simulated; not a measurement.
{"formula": "Mg6PdAu3", "space_group": "P2_1/m", "property": "Mössbauer parameters", "of": {"nucleus": "197Au"}, "method": {"name": "r²SCAN", "program": "dft", "known_error": "Those of linear gold(I) were 11 to 38% too small, and those of square-planar gold(III) up to 1.9 mm/s off, most of all where the measured one is near zero."}, "notes": ["Spin–orbit coupling is left out, which can move the gradients at and beside Au. In our tests it moved some heavy elements' by next to nothing, and Bi's in Bi₂Se₃ by over half.", "Where the asymmetry is near 1, the signs and Vzz's axis say little.", "The line was fitted to shifts from −1.47 to +2.45 mm/s, so one outside that range may be further off."], "caution": "Some of these results are doubtful; see the notes after them.", "structure": {"cell": {"a": 7.939, "b": 4.683, "c": 10.085, "beta": 108.47}, "sites": [["Mg", "2e", 0.031, 0.25, 0.4136], ["Mg", "2e", 0.259, 0.25, 0.0001], ["Mg", "2e", 0.3539, 0.25, 0.3158], ["Mg", "2e", 0.4145, 0.25, 0.6183], ["Mg", "2e", 0.6551, 0.25, 0.1874], ["Mg", "2e", 0.8483, 0.25, 0.827], ["Pd", "2e", 0.5448, 0.25, 0.897], ["Au", "2e", 0.1298, 0.25, 0.7131], ["Au", "2e", 0.7255, 0.25, 0.5269], ["Au", "2e", 0.9702, 0.25, 0.1203]], "relaxed_in": "r²SCAN", "starting_structure": "a calculated one from the Alexandria database"}, "values": {"sites": {"Au1": {"isomer_shift_mm_per_s": null, "quadrupole_splitting_mm_per_s": 0.65, "Vzz_1e21_V_per_m2": 5.42, "asymmetry": 0.95, "Vzz_axis": "at 26° to its shortest bond (to Mg)"}, "Au2": {"isomer_shift_mm_per_s": null, "quadrupole_splitting_mm_per_s": 0.69, "Vzz_1e21_V_per_m2": 6.22, "asymmetry": 0.49, "Vzz_axis": "at 72° to its shortest bond (to Mg)"}, "Au3": {"isomer_shift_mm_per_s": null, "quadrupole_splitting_mm_per_s": -0.48, "Vzz_1e21_V_per_m2": -4.37, "asymmetry": 0.47, "Vzz_axis": "along a (towards a neighbouring Mg)"}}}, "ground_state": {"method": "r²SCAN", "program": "dft", "energy_above_hull_meV_per_atom": 43, "magnetic_order": "none"}, "notes_on_the_results": {"notes": ["The parameters are for atoms at rest. Velocities are for the γ ray of 77.3 keV. The splitting has the sign of eQVzz, for the ground level's tabulated quadrupole moment Q of +547 mb (Stone, IAEA, INDC(NDS)-0833, 2021). A site's number counts its element's sites in the structure's order.", "At Au1 the isomer shift comes out as +4.43 mm/s.", "At Au1, a coarser mesh of k-points changes the quadrupole splitting by 0.08 mm/s.", "At Au2 the isomer shift comes out as +4.93 mm/s.", "At Au3 the isomer shift comes out as +4.74 mm/s.", "At Au3, a coarser mesh of k-points changes the quadrupole splitting by 0.04 mm/s.", "By Löwdin's projections in the DFT code, Au1's d orbitals hold 9.84 electrons, and dxy + dx²−y² − (dxz + dyz)/2 − dz² is 0.00, with z along the axis of Vzz; Au2's d orbitals hold 9.82 electrons, and dxy + dx²−y² − (dxz + dyz)/2 − dz² is −0.01, with z along the axis of Vzz; Au3's d orbitals hold 9.83 electrons, and dxy + dx²−y² − (dxz + dyz)/2 − dz² is +0.01, with z along the axis of Vzz. These counts move charge from anions to cations, so they compare only between sites with like neighbours, and to about 0.03 electron. A positive imbalance makes Vzz more positive, but uneven p orbitals, which aren't counted, often outweigh it.", "The isomer shift is against a source in Pt, from the density at the nucleus by a straight line that is fitted to the measured shifts of 12 sites. It misses those by nearly a fifth of their range, so the shift isn't given as a value."]}, "run_times": {"this_property": ["r²SCAN single point with electric field gradients (20 atoms, 540 k-points): 46 s on 16 vCPUs (Intel Xeon).", "r²SCAN single point with electric field gradients on a coarser k-mesh as a check (20 atoms, 270 k-points): 3.1 min on 4 vCPUs (Intel Xeon).", "r²SCAN single point (20 atoms, 270 k-points): 43 s on 16 vCPUs (Intel Xeon).", "Together these used 36 vCPU-minutes."]}}